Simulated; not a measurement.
{"formula": "Fe3IrPt2", "space_group": "P4/mmm", "property": "Mössbauer parameters", "of": {"nucleus": "193Ir"}, "method": {"name": "r²SCAN", "program": "dft", "known_error": "These runs use the DFT code's usual PAW data, as the ground state did."}, "notes": ["The hyperfine field rests on the calculated magnetic order, leaves out its orbital and dipolar parts, which can be as large, and isn't given as a value. It has hardly been tested at this nucleus, and may be several times off.", "Spin–orbit coupling is left out, which can move the gradients at and beside Ir and Pt. In our tests it moved some heavy elements' by next to nothing, and Bi's in Bi₂Se₃ by over half.", "The gradients are those of the magnetic state, whose order, uneven filling of the orbitals or slight distortion can give a site a gradient or an asymmetry that the structure's symmetry forbids.", "The remaining notes are on the crystal's structure and ground state.", "r²SCAN puts the magnetic metals Cr, Fe and Co too low in energy beside many of their compounds, so one that has been made can seem unstable, most of all where that element is among its competing phases.", "r²SCAN can give a metal moments that are too large, or that the real one lacks, and can choose the wrong order."], "structure": {"cell": {"a": 2.777, "c": 10.668}, "sites": [["Fe", "1a", 0, 0, 0], ["Fe", "2g", 0, 0, 0.3405], ["Ir", "1d", 0.5, 0.5, 0.5], ["Pt", "2h", 0.5, 0.5, 0.1676]], "relaxed_in": "r²SCAN", "starting_structure": "a calculated one from the Alexandria database"}, "values": {"sites": {"Ir": {"isomer_shift_mm_per_s": 0.63, "quadrupole_splitting_mm_per_s": 0.6, "Vzz_1e21_V_per_m2": 3.86, "asymmetry": 0, "Vzz_axis": "along c", "contact_hyperfine_field_T": null}}}, "ground_state": {"method": "r²SCAN", "program": "dft", "energy_above_hull_meV_per_atom": 1, "magnetic_order": "antiferromagnetic"}, "notes_on_the_results": {"notes": ["The parameters are for atoms at rest. Velocities are for the γ ray of 73 keV. The splitting has the sign of eQVzz, for the ground level's tabulated quadrupole moment Q of +751 mb (Stone, IAEA, INDC(NDS)-0833, 2021).", "At Ir the calculation gives a contact hyperfine field of zero.", "By Löwdin's projections in the DFT code, Ir's d orbitals hold 8.09 electrons, and dxy + dx²−y² − (dxz + dyz)/2 − dz² is −0.13, with z along the axis of Vzz. These counts move charge from anions to cations, so they compare only between sites with like neighbours, and to about 0.03 electron. A positive imbalance makes Vzz more positive, but uneven p orbitals, which aren't counted, often outweigh it.", "The isomer shift is against Ir metal, from the density at the nucleus by a straight line that is fitted to the measured shifts of 7 sites. So few sites make the known error itself unsure, and five of them are complex ions, which we calculated in salts of our own choice."]}, "run_times": {"this_property": ["r²SCAN single point with electric field gradients (12 atoms, 1,152 k-points, spin-polarised): 48 s on 16 vCPUs (Intel Xeon).", "r²SCAN single point with electric field gradients on a coarser k-mesh as a check (12 atoms, 675 k-points, spin-polarised): 6.7 min on 4 vCPUs (Intel Xeon).", "r²SCAN single point (12 atoms, 675 k-points, spin-polarised): 34 s on 16 vCPUs (AMD EPYC).", "Together these used 49 vCPU-minutes."]}}